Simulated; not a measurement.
{"material": "amorphous Be₂Y₂O₅ on GaN", "family": "amorphous insulators on GaN and silicon carbide", "design": {"channel": "GaN", "host": "Be", "guest": "Y", "share": 0.5, "nitrogen": 0}, "what": "one periodic stack of amorphous Be₂Y₂O₅ and GaN(0001), with two interfaces", "formula": "Be28Ga120Y28H18N120O79", "method": "Quenched from the melt with the learned potential PET-MAD, and partly relaxed in r²SCAN with the channel's inner planes held. The barriers use this stack's line-up, HSE06 edges for the channel, and dielectric-dependent PBE0 edges for the vibrating glass. The channel is two mirrored halves, whose backs are capped with hydrogen and face each other across a gap.", "check_against_measurements": {"summary": "Barriers for holes were compared with 18 photoemission values from three groups, mostly of simple oxides on GaN. A change of insulator within one group's values was 0.63 eV off, against 1.03 eV for predicting no change, but among the metal oxides alone it was hardly better than predicting no change. Barriers for electrons failed the same check (1.6 eV off, no better than no change), and oxynitrides, the interface's own dipole and the other properties are unchecked.", "properties": {"barrier for holes": {"bar": "missed, with an error in a change of 0.63 eV, where 0.5 was allowed and predicting no change gives 1.03", "least_change_taken_as_resolved": "0.65 eV"}}, "failed": {"barrier for electrons": "an error in a change of 1.63 eV, against a bar of 0.50 and 1.60 for predicting no change"}}, "known_limit": "Against 12 measured cases on GaN and SiC, ten of this method's conduction edges were within about 0.8 eV, as often high as low. MgO's was about 3 eV too low, and that of an oxide of Al and Ti 1.5 eV too high. So a change in the barrier for electrons between insulators was no better than predicting none.", "caveats": ["By our own rule, a cell is partly crystallised if its cations' strongest Bragg peak is over half a perfect crystal's. Glassy ones have 0.15 to 0.4 of it, and some lie between.", "The hybrid's gaps of these glasses can miss those of real films by about 2 eV either way. Silica's is 9.9 eV against a measured 8.9 (Afanas'ev and Stesmans, 2000), and MgO's barriers on GaN are 2.3 eV for holes and 0.1 for electrons, against a measured 1.2 and 2.8 (Supardan and colleagues, 2019)."], "quench_ps": 13.8, "partly_crystallised": false, "strongest_bragg_peak_of_the_cations": 0.168, "barriers_ev": {"electrons": 2.089, "holes": 1.336}, "r2scan_gap_at_one_k_point_ev": 2.331, "largest_force_left_ev_angstrom": 0.101, "structure_from_learned_potential": {"lattice_angstrom": [[9.567, 5.524, 0.0], [-9.567, 5.524, 0.0], [0.0, 0.0, 45.716]], "sites_fractional": [["Ga", 0.0035, 0.5018, 0.6136], ["Ga", 0.1695, 0.8376, 0.6171], ["Ga", 0.999, 0.9995, 0.6167], ["Ga", 0.1681, 0.3425, 0.6145], ["Ga", 0.3441, 0.6772, 0.6161], ["Ga", 0.3446, 0.1712, 0.6158], ["Ga", 0.4965, 0.4989, 0.6153], ["Ga", 0.6702, 0.8343, 0.6115], ["Ga", 0.506, 0.0073, 0.6122], ["Ga", 0.6733, 0.3402, 0.6132], ["Ga", 0.8339, 0.6671, 0.6133], ["Ga", 0.8402, 0.1715, 0.6085], ["N", 0.1723, 0.6718, 0.6022], ["N", 0.3339, 0.002, 0.6004], ["N", 0.1707, 0.1704, 0.6038], ["N", 0.3365, 0.5075, 0.6003], ["N", 0.5061, 0.8397, 0.5989], ["N", 0.5049, 0.3376, 0.6003], ["N", 0.6644, 0.6623, 0.5997], ["N", 0.839, 0.0014, 0.5987], ["N", 0.6708, 0.174, 0.5984], ["N", 0.8395, 0.5049, 0.5993], ["N", 0.0024, 0.8359, 0.601], ["N", 0.0074, 0.3415, 0.5975], ["Ga", 0.1681, 0.668, 0.5583], ["Ga", 0.3326, 0.9999, 0.5575], ["Ga", 0.167, 0.1669, 0.5586], ["Ga", 0.3341, 0.5017, 0.5576], ["Ga", 0.5002, 0.8336, 0.5567], ["Ga", 0.5004, 0.334, 0.5573], ["Ga", 0.6659, 0.665, 0.557], ["Ga", 0.8345, 0.9993, 0.5564], ["Ga", 0.6664, 0.1676, 0.5562], ["Ga", 0.8343, 0.5006, 0.5568], ["Ga", 0.0008, 0.834, 0.5579], ["Ga", 0.0021, 0.3356, 0.5558], ["N", 0.0, 0.5, 0.5429], ["N", 0.1667, 0.8333, 0.5429], ["N", 0.0, 0.0, 0.5429], ["N", 0.1667, 0.3333, 0.5429], ["N", 0.3333, 0.6667, 0.5429], ["N", 0.3333, 0.1667, 0.5429], ["N", 0.5, 0.5, 0.5429], ["N", 0.6667, 0.8333, 0.5429], ["N", 0.5, 0.0, 0.5429], ["N", 0.6667, 0.3333, 0.5429], ["N", 0.8333, 0.6667, 0.5429], ["N", 0.8333, 0.1667, 0.5429], ["Ga", 0.0, 0.5, 0.5001], ["Ga", 0.1667, 0.8333, 0.5001], ["Ga", 0.0, 0.0, 0.5001], ["Ga", 0.1667, 0.3333, 0.5001], ["Ga", 0.3333, 0.6667, 0.5001], ["Ga", 0.3333, 0.1667, 0.5001], ["Ga", 0.5, 0.5, 0.5001], ["Ga", 0.6667, 0.8333, 0.5001], ["Ga", 0.5, 0.0, 0.5001], ["Ga", 0.6667, 0.3333, 0.5001], ["Ga", 0.8333, 0.6667, 0.5001], ["Ga", 0.8333, 0.1667, 0.5001], ["N", 0.1667, 0.6667, 0.4861], ["N", 0.3333, 1.0, 0.4861], ["N", 0.1667, 0.1667, 0.4861], ["N", 0.3333, 0.5, 0.4861], ["N", 0.5, 0.8333, 0.4861], ["N", 0.5, 0.3333, 0.4861], ["N", 0.6667, 0.6667, 0.4861], ["N", 0.8333, 1.0, 0.4861], ["N", 0.6667, 0.1667, 0.4861], ["N", 0.8333, 0.5, 0.4861], ["N", 0.0, 0.8333, 0.4861], ["N", 1.0, 0.3333, 0.4861], ["Ga", 0.1667, 0.6667, 0.4433], ["Ga", 0.3333, 1.0, 0.4433], ["Ga", 0.1667, 0.1667, 0.4433], ["Ga", 0.3333, 0.5, 0.4433], ["Ga", 0.5, 0.8333, 0.4433], ["Ga", 0.5, 0.3333, 0.4433], ["Ga", 0.6667, 0.6667, 0.4433], ["Ga", 0.8333, 1.0, 0.4433], ["Ga", 0.6667, 0.1667, 0.4433], ["Ga", 0.8333, 0.5, 0.4433], ["Ga", 0.0, 0.8333, 0.4433], ["Ga", 1.0, 0.3333, 0.4433], ["N", 0.0, 0.5, 0.4293], ["N", 0.1667, 0.8333, 0.4293], ["N", 0.0, 0.0, 0.4293], ["N", 0.1667, 0.3333, 0.4293], ["N", 0.3333, 0.6667, 0.4293], ["N", 0.3333, 0.1667, 0.4293], ["N", 0.5, 0.5, 0.4293], ["N", 0.6667, 0.8333, 0.4293], ["N", 0.5, 0.0, 0.4293], ["N", 0.6667, 0.3333, 0.4293], ["N", 0.8333, 0.6667, 0.4293], ["N", 0.8333, 0.1667, 0.4293], ["Ga", 0.0, 0.5, 0.3865], ["Ga", 0.1667, 0.8333, 0.3865], ["Ga", 0.0, 0.0, 0.3865], ["Ga", 0.1667, 0.3333, 0.3865], ["Ga", 0.3333, 0.6667, 0.3865], ["Ga", 0.3333, 0.1667, 0.3865], ["Ga", 0.5, 0.5, 0.3865], ["Ga", 0.6667, 0.8333, 0.3865], ["Ga", 0.5, 0.0, 0.3865], ["Ga", 0.6667, 0.3333, 0.3865], ["Ga", 0.8333, 0.6667, 0.3865], ["Ga", 0.8333, 0.1667, 0.3865], ["N", 0.1667, 0.6667, 0.3725], ["N", 0.3333, 1.0, 0.3725], ["N", 0.1667, 0.1667, 0.3725], ["N", 0.3333, 0.5, 0.3725], ["N", 0.5, 0.8333, 0.3725], ["N", 0.5, 0.3333, 0.3725], ["N", 0.6667, 0.6667, 0.3725], ["N", 0.8333, 1.0, 0.3725], ["N", 0.6667, 0.1667, 0.3725], ["N", 0.8333, 0.5, 0.3725], ["N", 0.0, 0.8333, 0.3725], ["N", 1.0, 0.3333, 0.3725], ["H", 0.3333, 1.0, 0.3502], ["H", 0.1667, 0.1667, 0.3502], ["H", 0.3333, 0.5, 0.3502], ["H", 0.5, 0.8333, 0.3502], ["H", 0.6667, 0.6667, 0.3502], ["H", 0.6667, 0.1667, 0.3502], ["H", 0.8333, 0.5, 0.3502], ["H", 0.0, 0.8333, 0.3502], ["H", 1.0, 0.3333, 0.3502], ["Ga", 0.994, 0.494, 0.9992], ["Ga", 0.1638, 0.8289, 0.0032], ["Ga", 0.0073, 0.9953, 0.0001], ["Ga", 0.1581, 0.3267, 0.9988], ["Ga", 0.3228, 0.6538, 0.9986], ["Ga", 0.3354, 0.1678, 0.0029], ["Ga", 0.4977, 0.497, 0.9999], ["Ga", 0.6613, 0.829, 0.0011], ["Ga", 0.4948, 0.9954, 0.0013], ["Ga", 0.6691, 0.3336, 0.9987], ["Ga", 0.8318, 0.6643, 0.9982], ["Ga", 0.8298, 0.1618, 0.9984], ["N", 0.1605, 0.6592, 0.0143], ["N", 0.333, 0.9986, 0.0156], ["N", 0.1661, 0.1659, 0.0146], ["N", 0.3276, 0.4919, 0.0135], ["N", 0.4911, 0.8255, 0.0139], ["N", 0.5039, 0.3339, 0.0142], ["N", 0.665, 0.6644, 0.0135], ["N", 0.8356, 0.9962, 0.0127], ["N", 0.6645, 0.1634, 0.0133], ["N", 0.8309, 0.4995, 0.0137], ["N", 0.9955, 0.8273, 0.0149], ["N", 0.9936, 0.3268, 0.0136], ["Ga", 0.1659, 0.6649, 0.0568], ["Ga", 0.3338, 1.0, 0.0578], ["Ga", 0.1662, 0.167, 0.057], ["Ga", 0.3324, 0.4989, 0.0563], ["Ga", 0.4982, 0.8317, 0.0567], ["Ga", 0.5016, 0.3341, 0.0568], ["Ga", 0.667, 0.6663, 0.0565], ["Ga", 0.8342, 0.0001, 0.0562], ["Ga", 0.6671, 0.1669, 0.0564], ["Ga", 0.8333, 0.5004, 0.0563], ["Ga", 0.9986, 0.8323, 0.0572], ["Ga", 0.9993, 0.3325, 0.0563], ["N", 0.0, 0.5, 0.0708], ["N", 0.1667, 0.8333, 0.0708], ["N", 0.0, 0.0, 0.0708], ["N", 0.1667, 0.3333, 0.0708], ["N", 0.3333, 0.6667, 0.0708], ["N", 0.3333, 0.1667, 0.0708], ["N", 0.5, 0.5, 0.0708], ["N", 0.6667, 0.8333, 0.0708], ["N", 0.5, 0.0, 0.0708], ["N", 0.6667, 0.3333, 0.0708], ["N", 0.8333, 0.6667, 0.0708], ["N", 0.8333, 0.1667, 0.0708], ["Ga", 0.0, 0.5, 0.1136], ["Ga", 0.1667, 0.8333, 0.1136], ["Ga", 0.0, 0.0, 0.1136], ["Ga", 0.1667, 0.3333, 0.1136], ["Ga", 0.3333, 0.6667, 0.1136], ["Ga", 0.3333, 0.1667, 0.1136], ["Ga", 0.5, 0.5, 0.1136], ["Ga", 0.6667, 0.8333, 0.1136], ["Ga", 0.5, 0.0, 0.1136], ["Ga", 0.6667, 0.3333, 0.1136], ["Ga", 0.8333, 0.6667, 0.1136], ["Ga", 0.8333, 0.1667, 0.1136], ["N", 0.1667, 0.6667, 0.1276], ["N", 0.3333, 1.0, 0.1276], ["N", 0.1667, 0.1667, 0.1276], ["N", 0.3333, 0.5, 0.1276], ["N", 0.5, 0.8333, 0.1276], ["N", 0.5, 0.3333, 0.1276], ["N", 0.6667, 0.6667, 0.1276], ["N", 0.8333, 1.0, 0.1276], ["N", 0.6667, 0.1667, 0.1276], ["N", 0.8333, 0.5, 0.1276], ["N", 0.0, 0.8333, 0.1276], ["N", 1.0, 0.3333, 0.1276], ["Ga", 0.1667, 0.6667, 0.1704], ["Ga", 0.3333, 1.0, 0.1704], ["Ga", 0.1667, 0.1667, 0.1704], ["Ga", 0.3333, 0.5, 0.1704], ["Ga", 0.5, 0.8333, 0.1704], ["Ga", 0.5, 0.3333, 0.1704], ["Ga", 0.6667, 0.6667, 0.1704], ["Ga", 0.8333, 1.0, 0.1704], ["Ga", 0.6667, 0.1667, 0.1704], ["Ga", 0.8333, 0.5, 0.1704], ["Ga", 0.0, 0.8333, 0.1704], ["Ga", 1.0, 0.3333, 0.1704], ["N", 0.0, 0.5, 0.1844], ["N", 0.1667, 0.8333, 0.1844], ["N", 0.0, 0.0, 0.1844], ["N", 0.1667, 0.3333, 0.1844], ["N", 0.3333, 0.6667, 0.1844], ["N", 0.3333, 0.1667, 0.1844], ["N", 0.5, 0.5, 0.1844], ["N", 0.6667, 0.8333, 0.1844], ["N", 0.5, 0.0, 0.1844], ["N", 0.6667, 0.3333, 0.1844], ["N", 0.8333, 0.6667, 0.1844], ["N", 0.8333, 0.1667, 0.1844], ["Ga", 0.0, 0.5, 0.2272], ["Ga", 0.1667, 0.8333, 0.2272], ["Ga", 0.0, 0.0, 0.2272], ["Ga", 0.1667, 0.3333, 0.2272], ["Ga", 0.3333, 0.6667, 0.2272], ["Ga", 0.3333, 0.1667, 0.2272], ["Ga", 0.5, 0.5, 0.2272], ["Ga", 0.6667, 0.8333, 0.2272], ["Ga", 0.5, 0.0, 0.2272], ["Ga", 0.6667, 0.3333, 0.2272], ["Ga", 0.8333, 0.6667, 0.2272], ["Ga", 0.8333, 0.1667, 0.2272], ["N", 0.1667, 0.6667, 0.2412], ["N", 0.3333, 1.0, 0.2412], ["N", 0.1667, 0.1667, 0.2412], ["N", 0.3333, 0.5, 0.2412], ["N", 0.5, 0.8333, 0.2412], ["N", 0.5, 0.3333, 0.2412], ["N", 0.6667, 0.6667, 0.2412], ["N", 0.8333, 1.0, 0.2412], ["N", 0.6667, 0.1667, 0.2412], ["N", 0.8333, 0.5, 0.2412], ["N", 0.0, 0.8333, 0.2412], ["N", 1.0, 0.3333, 0.2412], ["H", 0.3333, 1.0, 0.2636], ["H", 0.1667, 0.1667, 0.2636], ["H", 0.3333, 0.5, 0.2636], ["H", 0.5, 0.8333, 0.2636], ["H", 0.6667, 0.6667, 0.2636], ["H", 0.6667, 0.1667, 0.2636], ["H", 0.8333, 0.5, 0.2636], ["H", 0.0, 0.8333, 0.2636], ["H", 1.0, 0.3333, 0.2636], ["O", 0.8114, 0.7637, 0.8175], ["O", 0.1929, 0.3214, 0.7953], ["O", 0.5625, 0.8989, 0.6953], ["O", 0.0969, 0.672, 0.9151], ["Be", 0.4588, 0.7024, 0.8105], ["Be", 0.1883, 0.2876, 0.8288], ["Be", 0.3118, 0.5983, 0.8787], ["O", 0.5646, 0.3116, 0.8473], ["Y", 0.6589, 0.0614, 0.8038], ["Y", 0.0896, 0.6771, 0.6912], ["Be", 0.4288, 0.3295, 0.6737], ["Y", 0.5489, 0.1718, 0.6882], ["Be", 0.0729, 0.422, 0.6706], ["Be", 0.3674, 0.404, 0.8003], ["Be", 0.5059, 0.162, 0.8632], ["O", 0.0711, 0.4487, 0.7042], ["O", 0.1562, 0.0203, 0.7976], ["Y", 0.0987, 0.4668, 0.9244], ["O", 0.3734, 0.7446, 0.8965], ["Y", 0.0366, 0.1278, 0.7733], ["Be", 0.1512, 0.427, 0.7798], ["O", 0.6961, 0.8275, 0.651], ["O", 0.2722, 0.2652, 0.6881], ["Be", 0.5869, 0.2187, 0.7638], ["Be", 0.6304, 0.8236, 0.7668], ["Y", 0.799, 0.0299, 0.6801], ["Y", 0.0082, 0.8071, 0.9268], ["O", 0.2575, 0.699, 0.7186], ["O", 0.2764, 0.622, 0.9593], ["O", 0.2548, 0.9924, 0.9188], ["Y", 0.8487, 0.7312, 0.7322], ["O", 0.6952, 0.2931, 0.7894], ["O", 0.1245, 0.7602, 0.7787], ["Be", 0.4755, 0.8768, 0.6664], ["O", 0.1271, 0.3018, 0.9582], ["O", 0.9858, 0.3178, 0.771], ["Y", 0.3716, 0.8777, 0.8617], ["O", 0.8559, 0.4047, 0.9074], ["O", 0.1714, 0.7421, 0.8411], ["O", 0.1571, 0.1511, 0.9004], ["Y", 0.535, 0.6833, 0.6875], ["Be", 0.2172, 0.0168, 0.9525], ["Y", 0.2261, 0.9667, 0.7542], ["O", 0.5272, 0.7146, 0.7437], ["Y", 0.7881, 0.2018, 0.8815], ["Be", 0.8254, 0.3049, 0.6614], ["O", 0.7674, 0.215, 0.6906], ["Be", 0.0893, 0.2193, 0.8815], ["O", 0.4473, 0.3359, 0.7823], ["O", 0.8078, 0.0215, 0.8666], ["O", 0.5632, 0.1097, 0.8907], ["O", 0.4537, 0.0721, 0.7722], ["O", 0.6375, 0.8392, 0.9606], ["Be", 0.2314, 0.5407, 0.7201], ["O", 0.0657, 0.2067, 0.8483], ["O", 0.8208, 0.658, 0.6545], ["O", 0.1423, 0.5249, 0.8674], ["O", 0.0601, 0.0007, 0.96], ["O", 0.1819, 0.861, 0.964], ["Y", 0.4446, 0.8764, 0.7366], ["Y", 0.3536, 0.351, 0.733], ["Be", 0.2908, 0.4072, 0.6743], ["O", 0.8498, 0.8736, 0.916], ["Y", 0.9581, 0.0889, 0.9333], ["O", 0.8085, 0.877, 0.7625], ["O", 0.3943, 0.1856, 0.6559], ["O", 0.9769, 0.7862, 0.8738], ["O", 0.983, 0.4772, 0.6551], ["O", 0.3402, 0.1652, 0.9624], ["O", 0.6398, 0.6328, 0.8874], ["O", 0.5234, 0.0161, 0.652], ["O", 0.1702, 0.3885, 0.6537], ["O", 0.7081, 0.533, 0.7533], ["Be", 0.7814, 0.8725, 0.8019], ["O", 0.8289, 0.532, 0.7037], ["O", 0.97, 0.967, 0.6582], ["Be", 0.8276, 0.4064, 0.9416], ["O", 0.3602, 0.0157, 0.7124], ["O", 0.3906, 0.7239, 0.6555], ["O", 0.772, 0.7998, 0.6982], ["O", 0.145, 0.5415, 0.8035], ["O", 0.6833, 0.3338, 0.958], ["Be", 0.7887, 0.99, 0.7444], ["Y", 0.4804, 0.43, 0.8713], ["Y", 0.5113, 0.1763, 0.9321], ["O", 0.6167, 0.8316, 0.8024], ["Y", 0.0336, 0.8013, 0.8182], ["O", 0.8336, 0.2253, 0.8353], ["O", 0.1655, 0.8456, 0.6576], ["O", 0.319, 0.475, 0.8976], ["Y", 0.3864, 0.1599, 0.815], ["O", 0.7938, 0.1138, 0.9579], ["Y", 0.6576, 0.6824, 0.9347], ["Be", 0.2108, 0.6885, 0.7863], ["O", 0.4562, 0.4702, 0.6558], ["O", 0.2566, 0.4911, 0.7528], ["Y", 0.3125, 0.8035, 0.9357], ["Y", 0.9852, 0.5929, 0.873], ["Y", 0.32, 0.3444, 0.9345], ["O", 0.8669, 0.1977, 0.6474], ["Be", 0.208, 0.6112, 0.8366], ["O", 0.3271, 0.0742, 0.8636], ["Be", 0.783, 0.5158, 0.6704], ["Y", 0.8788, 0.3065, 0.7295], ["Y", 0.8008, 0.8207, 0.8675], ["O", 0.8985, 0.1059, 0.7265], ["O", 0.4955, 0.502, 0.9599], ["O", 0.656, 0.2771, 0.7339], ["Y", 0.9109, 0.4003, 0.8071], ["O", 0.8703, 0.0378, 0.8084], ["O", 0.0656, 0.8392, 0.7173], ["O", 0.7124, 0.3618, 0.6543], ["O", 0.3423, 0.3386, 0.8339], ["O", 0.3374, 0.5082, 0.7018], ["Be", 0.8249, 0.8042, 0.6648], ["O", 0.8312, 0.6748, 0.9577], ["O", 0.995, 0.2543, 0.9019], ["Y", 0.1836, 0.0302, 0.6849], ["O", 0.4523, 0.2997, 0.9073], ["O", 0.4528, 0.5664, 0.7956], ["O", 0.9612, 0.4581, 0.9601], ["Be", 0.6471, 0.9816, 0.9563], ["O", 0.6601, 0.9878, 0.7569], ["O", 0.1856, 0.1322, 0.7404], ["O", 0.3687, 0.7429, 0.7809], ["O", 0.5089, 0.0524, 0.8341], ["O", 0.534, 0.3751, 0.7031], ["O", 0.5086, 0.9899, 0.9589], ["Be", 0.3998, 0.6205, 0.7659], ["Be", 0.2519, 0.0841, 0.8921], ["Be", 0.6782, 0.4295, 0.7243], ["O", 0.875, 0.5575, 0.8257], ["Y", 0.667, 0.5009, 0.7988], ["Be", 0.9033, 0.1169, 0.8392], ["O", 0.3771, 0.6818, 0.8412]]}, "structure_after_r2scan": {"lattice_angstrom": [[9.567, 5.524, 0.0], [-9.567, 5.524, 0.0], [0.0, 0.0, 45.716]], "sites_fractional": [["Ga", 0.0016, 0.5005, 0.6136], ["Ga", 0.1672, 0.836, 0.6169], ["Ga", 0.996, 0.9972, 0.6168], ["Ga", 0.1664, 0.341, 0.6143], ["Ga", 0.3413, 0.6751, 0.6157], ["Ga", 0.343, 0.1697, 0.6158], ["Ga", 0.4943, 0.4974, 0.6154], ["Ga", 0.6676, 0.8323, 0.6114], ["Ga", 0.5042, 0.005, 0.6122], ["Ga", 0.6715, 0.3386, 0.6131], ["Ga", 0.832, 0.6653, 0.6134], ["Ga", 0.8386, 0.1704, 0.6087], ["N", 0.1702, 0.6704, 0.6019], ["N", 0.3327, 0.0007, 0.6004], ["N", 0.1689, 0.1687, 0.6038], ["N", 0.3349, 0.5057, 0.6001], ["N", 0.504, 0.8379, 0.5987], ["N", 0.5033, 0.3366, 0.6003], ["N", 0.663, 0.661, 0.5996], ["N", 0.8368, 0.0002, 0.5988], ["N", 0.6692, 0.1725, 0.5985], ["N", 0.8377, 0.5035, 0.5992], ["N", 0.0002, 0.8345, 0.6009], ["N", 0.0055, 0.3401, 0.5975], ["Ga", 0.1677, 0.6677, 0.5582], ["Ga", 0.3324, 0.9997, 0.5576], ["Ga", 0.1667, 0.1666, 0.5586], ["Ga", 0.334, 0.5015, 0.5575], ["Ga", 0.5, 0.8335, 0.5566], ["Ga", 0.5003, 0.334, 0.5574], ["Ga", 0.6656, 0.6648, 0.5571], ["Ga", 0.8344, 0.9993, 0.5565], ["Ga", 0.6662, 0.1675, 0.5563], ["Ga", 0.8342, 0.5006, 0.5568], ["Ga", 0.0005, 0.8338, 0.5579], ["Ga", 0.0019, 0.3354, 0.5559], ["N", 0.0, 0.5, 0.5429], ["N", 0.1667, 0.8333, 0.5429], ["N", 0.0, 0.0, 0.5429], ["N", 0.1667, 0.3333, 0.5429], ["N", 0.3333, 0.6667, 0.5429], ["N", 0.3333, 0.1667, 0.5429], ["N", 0.5, 0.5, 0.5429], ["N", 0.6667, 0.8333, 0.5429], ["N", 0.5, 0.0, 0.5429], ["N", 0.6667, 0.3333, 0.5429], ["N", 0.8333, 0.6667, 0.5429], ["N", 0.8333, 0.1667, 0.5429], ["Ga", 0.0, 0.5, 0.5001], ["Ga", 0.1667, 0.8333, 0.5001], ["Ga", 0.0, 0.0, 0.5001], ["Ga", 0.1667, 0.3333, 0.5001], ["Ga", 0.3333, 0.6667, 0.5001], ["Ga", 0.3333, 0.1667, 0.5001], ["Ga", 0.5, 0.5, 0.5001], ["Ga", 0.6667, 0.8333, 0.5001], ["Ga", 0.5, 0.0, 0.5001], ["Ga", 0.6667, 0.3333, 0.5001], ["Ga", 0.8333, 0.6667, 0.5001], ["Ga", 0.8333, 0.1667, 0.5001], ["N", 0.1667, 0.6667, 0.4861], ["N", 0.3333, 1.0, 0.4861], ["N", 0.1667, 0.1667, 0.4861], ["N", 0.3333, 0.5, 0.4861], ["N", 0.5, 0.8333, 0.4861], ["N", 0.5, 0.3333, 0.4861], ["N", 0.6667, 0.6667, 0.4861], ["N", 0.8333, 1.0, 0.4861], ["N", 0.6667, 0.1667, 0.4861], ["N", 0.8333, 0.5, 0.4861], ["N", 0.0, 0.8333, 0.4861], ["N", 1.0, 0.3333, 0.4861], ["Ga", 0.1667, 0.6667, 0.4433], ["Ga", 0.3333, 1.0, 0.4433], ["Ga", 0.1667, 0.1667, 0.4433], ["Ga", 0.3333, 0.5, 0.4433], ["Ga", 0.5, 0.8333, 0.4433], ["Ga", 0.5, 0.3333, 0.4433], ["Ga", 0.6667, 0.6667, 0.4433], ["Ga", 0.8333, 1.0, 0.4433], ["Ga", 0.6667, 0.1667, 0.4433], ["Ga", 0.8333, 0.5, 0.4433], ["Ga", 0.0, 0.8333, 0.4433], ["Ga", 1.0, 0.3333, 0.4433], ["N", 0.0, 0.5, 0.4293], ["N", 0.1667, 0.8333, 0.4293], ["N", 0.0, 0.0, 0.4293], ["N", 0.1667, 0.3333, 0.4293], ["N", 0.3333, 0.6667, 0.4293], ["N", 0.3333, 0.1667, 0.4293], ["N", 0.5, 0.5, 0.4293], ["N", 0.6667, 0.8333, 0.4293], ["N", 0.5, 0.0, 0.4293], ["N", 0.6667, 0.3333, 0.4293], ["N", 0.8333, 0.6667, 0.4293], ["N", 0.8333, 0.1667, 0.4293], ["Ga", 0.0, 0.5, 0.3865], ["Ga", 0.1667, 0.8333, 0.3865], ["Ga", 0.0, 0.0, 0.3865], ["Ga", 0.1667, 0.3333, 0.3865], ["Ga", 0.3333, 0.6667, 0.3865], ["Ga", 0.3333, 0.1667, 0.3865], ["Ga", 0.5, 0.5, 0.3865], ["Ga", 0.6667, 0.8333, 0.3865], ["Ga", 0.5, 0.0, 0.3865], ["Ga", 0.6667, 0.3333, 0.3865], ["Ga", 0.8333, 0.6667, 0.3865], ["Ga", 0.8333, 0.1667, 0.3865], ["N", 0.1667, 0.6667, 0.3725], ["N", 0.3333, 1.0, 0.3725], ["N", 0.1667, 0.1667, 0.3725], ["N", 0.3333, 0.5, 0.3725], ["N", 0.5, 0.8333, 0.3725], ["N", 0.5, 0.3333, 0.3725], ["N", 0.6667, 0.6667, 0.3725], ["N", 0.8333, 1.0, 0.3725], ["N", 0.6667, 0.1667, 0.3725], ["N", 0.8333, 0.5, 0.3725], ["N", 0.0, 0.8333, 0.3725], ["N", 1.0, 0.3333, 0.3725], ["H", 0.3333, 1.0, 0.3502], ["H", 0.1667, 0.1667, 0.3502], ["H", 0.3333, 0.5, 0.3502], ["H", 0.5, 0.8333, 0.3502], ["H", 0.6667, 0.6667, 0.3502], ["H", 0.6667, 0.1667, 0.3502], ["H", 0.8333, 0.5, 0.3502], ["H", 0.0, 0.8333, 0.3502], ["H", 1.0, 0.3333, 0.3502], ["Ga", 0.9942, 0.4952, 0.9989], ["Ga", 0.1645, 0.8303, 0.003], ["Ga", 0.0085, 0.9963, 0.9998], ["Ga", 0.1577, 0.3273, 0.9987], ["Ga", 0.3228, 0.6544, 0.9982], ["Ga", 0.3361, 0.1694, 0.0028], ["Ga", 0.498, 0.4977, 0.9995], ["Ga", 0.6618, 0.8304, 0.0009], ["Ga", 0.4953, 0.9969, 0.0014], ["Ga", 0.6695, 0.3351, 0.9985], ["Ga", 0.8332, 0.6656, 0.9979], ["Ga", 0.8299, 0.1631, 0.9985], ["N", 0.1611, 0.6604, 0.014], ["N", 0.3336, 0.0002, 0.0155], ["N", 0.1666, 0.1669, 0.0145], ["N", 0.328, 0.4927, 0.0133], ["N", 0.4914, 0.8266, 0.0138], ["N", 0.5047, 0.3355, 0.0141], ["N", 0.6656, 0.6654, 0.0131], ["N", 0.8366, 0.9976, 0.0125], ["N", 0.6651, 0.1648, 0.0133], ["N", 0.8315, 0.5005, 0.0136], ["N", 0.9964, 0.8285, 0.0148], ["N", 0.9939, 0.3284, 0.0135], ["Ga", 0.1659, 0.665, 0.0566], ["Ga", 0.3339, 0.0002, 0.0577], ["Ga", 0.1662, 0.1672, 0.057], ["Ga", 0.3324, 0.4989, 0.0562], ["Ga", 0.498, 0.8318, 0.0566], ["Ga", 0.5017, 0.3344, 0.0568], ["Ga", 0.6671, 0.6663, 0.0562], ["Ga", 0.8345, 0.0002, 0.0561], ["Ga", 0.667, 0.1672, 0.0564], ["Ga", 0.8333, 0.5006, 0.0562], ["Ga", 0.9986, 0.8324, 0.0571], ["Ga", 0.9992, 0.3327, 0.0563], ["N", 0.0, 0.5, 0.0708], ["N", 0.1667, 0.8333, 0.0708], ["N", 0.0, 0.0, 0.0708], ["N", 0.1667, 0.3333, 0.0708], ["N", 0.3333, 0.6667, 0.0708], ["N", 0.3333, 0.1667, 0.0708], ["N", 0.5, 0.5, 0.0708], ["N", 0.6667, 0.8333, 0.0708], ["N", 0.5, 0.0, 0.0708], ["N", 0.6667, 0.3333, 0.0708], ["N", 0.8333, 0.6667, 0.0708], ["N", 0.8333, 0.1667, 0.0708], ["Ga", 0.0, 0.5, 0.1136], ["Ga", 0.1667, 0.8333, 0.1136], ["Ga", 0.0, 0.0, 0.1136], ["Ga", 0.1667, 0.3333, 0.1136], ["Ga", 0.3333, 0.6667, 0.1136], ["Ga", 0.3333, 0.1667, 0.1136], ["Ga", 0.5, 0.5, 0.1136], ["Ga", 0.6667, 0.8333, 0.1136], ["Ga", 0.5, 0.0, 0.1136], ["Ga", 0.6667, 0.3333, 0.1136], ["Ga", 0.8333, 0.6667, 0.1136], ["Ga", 0.8333, 0.1667, 0.1136], ["N", 0.1667, 0.6667, 0.1276], ["N", 0.3333, 1.0, 0.1276], ["N", 0.1667, 0.1667, 0.1276], ["N", 0.3333, 0.5, 0.1276], ["N", 0.5, 0.8333, 0.1276], ["N", 0.5, 0.3333, 0.1276], ["N", 0.6667, 0.6667, 0.1276], ["N", 0.8333, 1.0, 0.1276], ["N", 0.6667, 0.1667, 0.1276], ["N", 0.8333, 0.5, 0.1276], ["N", 0.0, 0.8333, 0.1276], ["N", 1.0, 0.3333, 0.1276], ["Ga", 0.1667, 0.6667, 0.1704], ["Ga", 0.3333, 1.0, 0.1704], ["Ga", 0.1667, 0.1667, 0.1704], ["Ga", 0.3333, 0.5, 0.1704], ["Ga", 0.5, 0.8333, 0.1704], ["Ga", 0.5, 0.3333, 0.1704], ["Ga", 0.6667, 0.6667, 0.1704], ["Ga", 0.8333, 1.0, 0.1704], ["Ga", 0.6667, 0.1667, 0.1704], ["Ga", 0.8333, 0.5, 0.1704], ["Ga", 0.0, 0.8333, 0.1704], ["Ga", 1.0, 0.3333, 0.1704], ["N", 0.0, 0.5, 0.1844], ["N", 0.1667, 0.8333, 0.1844], ["N", 0.0, 0.0, 0.1844], ["N", 0.1667, 0.3333, 0.1844], ["N", 0.3333, 0.6667, 0.1844], ["N", 0.3333, 0.1667, 0.1844], ["N", 0.5, 0.5, 0.1844], ["N", 0.6667, 0.8333, 0.1844], ["N", 0.5, 0.0, 0.1844], ["N", 0.6667, 0.3333, 0.1844], ["N", 0.8333, 0.6667, 0.1844], ["N", 0.8333, 0.1667, 0.1844], ["Ga", 0.0, 0.5, 0.2272], ["Ga", 0.1667, 0.8333, 0.2272], ["Ga", 0.0, 0.0, 0.2272], ["Ga", 0.1667, 0.3333, 0.2272], ["Ga", 0.3333, 0.6667, 0.2272], ["Ga", 0.3333, 0.1667, 0.2272], ["Ga", 0.5, 0.5, 0.2272], ["Ga", 0.6667, 0.8333, 0.2272], ["Ga", 0.5, 0.0, 0.2272], ["Ga", 0.6667, 0.3333, 0.2272], ["Ga", 0.8333, 0.6667, 0.2272], ["Ga", 0.8333, 0.1667, 0.2272], ["N", 0.1667, 0.6667, 0.2412], ["N", 0.3333, 1.0, 0.2412], ["N", 0.1667, 0.1667, 0.2412], ["N", 0.3333, 0.5, 0.2412], ["N", 0.5, 0.8333, 0.2412], ["N", 0.5, 0.3333, 0.2412], ["N", 0.6667, 0.6667, 0.2412], ["N", 0.8333, 1.0, 0.2412], ["N", 0.6667, 0.1667, 0.2412], ["N", 0.8333, 0.5, 0.2412], ["N", 0.0, 0.8333, 0.2412], ["N", 1.0, 0.3333, 0.2412], ["H", 0.3333, 1.0, 0.2636], ["H", 0.1667, 0.1667, 0.2636], ["H", 0.3333, 0.5, 0.2636], ["H", 0.5, 0.8333, 0.2636], ["H", 0.6667, 0.6667, 0.2636], ["H", 0.6667, 0.1667, 0.2636], ["H", 0.8333, 0.5, 0.2636], ["H", 0.0, 0.8333, 0.2636], ["H", 1.0, 0.3333, 0.2636], ["O", 0.8021, 0.7593, 0.8183], ["O", 0.1828, 0.3133, 0.7951], ["O", 0.5534, 0.8924, 0.6956], ["O", 0.0986, 0.6766, 0.9144], ["Be", 0.4487, 0.6965, 0.8109], ["Be", 0.1789, 0.2822, 0.8286], ["Be", 0.3137, 0.6042, 0.8781], ["O", 0.5589, 0.313, 0.8455], ["Y", 0.6502, 0.0549, 0.804], ["Y", 0.0799, 0.6722, 0.6906], ["Be", 0.4216, 0.3255, 0.6738], ["Y", 0.5398, 0.166, 0.6883], ["Be", 0.0656, 0.4176, 0.6703], ["Be", 0.3573, 0.3988, 0.8002], ["Be", 0.5033, 0.1623, 0.8616], ["O", 0.0614, 0.4406, 0.7041], ["O", 0.1447, 0.0134, 0.7972], ["Y", 0.0987, 0.4703, 0.9237], ["O", 0.3754, 0.7505, 0.8962], ["Y", 0.0251, 0.1201, 0.7728], ["Be", 0.1417, 0.4199, 0.7798], ["O", 0.6894, 0.8231, 0.651], ["O", 0.2646, 0.2612, 0.6878], ["Be", 0.577, 0.2101, 0.7636], ["Be", 0.6197, 0.8164, 0.7672], ["Y", 0.7895, 0.0246, 0.6799], ["Y", 0.012, 0.8138, 0.9257], ["O", 0.2465, 0.6923, 0.7182], ["O", 0.278, 0.6236, 0.9589], ["O", 0.261, 0.9967, 0.9188], ["Y", 0.8381, 0.7229, 0.7324], ["O", 0.6867, 0.2836, 0.789], ["O", 0.1122, 0.7514, 0.7786], ["Be", 0.4693, 0.8721, 0.6663], ["O", 0.1263, 0.3031, 0.9581], ["O", 0.9774, 0.3126, 0.7706], ["Y", 0.3588, 0.8802, 0.8625], ["O", 0.8521, 0.4077, 0.9072], ["O", 0.1651, 0.7383, 0.8405], ["O", 0.1511, 0.1502, 0.9009], ["Y", 0.5261, 0.677, 0.6873], ["Be", 0.2199, 0.0187, 0.9524], ["Y", 0.215, 0.9595, 0.754], ["O", 0.5166, 0.707, 0.7442], ["Y", 0.7854, 0.2013, 0.8815], ["Be", 0.8161, 0.2981, 0.6616], ["O", 0.7578, 0.2087, 0.6905], ["Be", 0.0824, 0.215, 0.8816], ["O", 0.4363, 0.3303, 0.7821], ["O", 0.7991, 0.018, 0.8665], ["O", 0.5625, 0.1169, 0.89], ["O", 0.4418, 0.0667, 0.7722], ["O", 0.6381, 0.8406, 0.9604], ["Be", 0.2205, 0.5343, 0.72], ["O", 0.0573, 0.2013, 0.8484], ["O", 0.8158, 0.654, 0.6545], ["O", 0.1395, 0.5259, 0.8686], ["O", 0.0617, 0.003, 0.9597], ["O", 0.1837, 0.8634, 0.9638], ["Y", 0.4334, 0.8683, 0.7365], ["Y", 0.3432, 0.346, 0.7329], ["Be", 0.283, 0.4029, 0.6743], ["O", 0.848, 0.8743, 0.9156], ["Y", 0.958, 0.0904, 0.9334], ["O", 0.7979, 0.8708, 0.7626], ["O", 0.3885, 0.182, 0.6559], ["O", 0.9712, 0.7832, 0.8734], ["O", 0.9799, 0.4777, 0.6549], ["O", 0.3416, 0.1686, 0.9624], ["O", 0.6383, 0.6257, 0.8881], ["O", 0.5219, 0.0126, 0.652], ["O", 0.1657, 0.3875, 0.6533], ["O", 0.7004, 0.5244, 0.7538], ["Be", 0.7712, 0.8665, 0.8024], ["O", 0.8191, 0.5254, 0.7038], ["O", 0.9633, 0.9624, 0.6582], ["Be", 0.827, 0.4109, 0.9415], ["O", 0.3506, 0.0086, 0.7123], ["O", 0.3863, 0.7204, 0.655], ["O", 0.7623, 0.7918, 0.6982], ["O", 0.137, 0.5346, 0.8042], ["O", 0.6819, 0.3366, 0.9576], ["Be", 0.7762, 0.9816, 0.7443], ["Y", 0.4732, 0.4277, 0.8708], ["Y", 0.5104, 0.1762, 0.9319], ["O", 0.6069, 0.8248, 0.8027], ["Y", 0.0231, 0.7953, 0.8184], ["O", 0.8266, 0.2216, 0.8353], ["O", 0.1607, 0.8425, 0.6574], ["O", 0.3202, 0.4787, 0.8977], ["Y", 0.3738, 0.1535, 0.8145], ["O", 0.7932, 0.1152, 0.958], ["Y", 0.6597, 0.6831, 0.9349], ["Be", 0.2001, 0.6822, 0.7872], ["O", 0.4504, 0.4663, 0.6558], ["O", 0.2462, 0.4857, 0.7528], ["Y", 0.3137, 0.806, 0.9358], ["Y", 0.9789, 0.5904, 0.8729], ["Y", 0.3165, 0.3452, 0.9345], ["O", 0.8635, 0.1961, 0.6477], ["Be", 0.2017, 0.6069, 0.8372], ["O", 0.324, 0.0762, 0.8631], ["Be", 0.7761, 0.5108, 0.6704], ["Y", 0.8689, 0.3002, 0.7294], ["Y", 0.7948, 0.8182, 0.868], ["O", 0.8858, 0.0984, 0.7264], ["O", 0.4966, 0.4997, 0.9592], ["O", 0.6455, 0.2693, 0.7337], ["Y", 0.9029, 0.3943, 0.8067], ["O", 0.8599, 0.0326, 0.8085], ["O", 0.0546, 0.8334, 0.717], ["O", 0.7077, 0.3577, 0.6541], ["O", 0.3336, 0.3368, 0.8338], ["O", 0.3282, 0.5034, 0.7017], ["Be", 0.8166, 0.7986, 0.665], ["O", 0.835, 0.6784, 0.9574], ["O", 0.9912, 0.2546, 0.902], ["Y", 0.1753, 0.0249, 0.6851], ["O", 0.4244, 0.2752, 0.9046], ["O", 0.4406, 0.5609, 0.7957], ["O", 0.9615, 0.4621, 0.9596], ["Be", 0.6473, 0.983, 0.9564], ["O", 0.6485, 0.9802, 0.7571], ["O", 0.1754, 0.1261, 0.74], ["O", 0.3576, 0.7376, 0.7812], ["O", 0.5007, 0.0495, 0.8341], ["O", 0.5254, 0.3711, 0.7033], ["O", 0.5098, 0.9931, 0.9588], ["Be", 0.3884, 0.6145, 0.7664], ["Be", 0.2715, 0.1087, 0.8935], ["Be", 0.6689, 0.4226, 0.7246], ["O", 0.8686, 0.5519, 0.8257], ["Y", 0.656, 0.4882, 0.7995], ["Be", 0.8946, 0.1123, 0.8393], ["O", 0.3699, 0.676, 0.842]]}, "definitions": "The barrier for holes is the channel's valence edge less the insulator's, and that for electrons is the insulator's conduction edge less the channel's. By our own rule, the glass's valence edge passes over one filled level for every 20 anions, which in oxides usually puts it 0.2 to 0.7 eV under the highest, and with nitrogen can put it further. Its conduction edge passes over up to as many empty levels that are spread over fewer than ten atoms.", "run_times": ["r²SCAN and HSE06 on the channel's crystal (4 atoms): 11 s on 16 vCPUs (Intel Xeon).", "melt, quench and vibrations of the glass with PET-MAD, 6 runs (117 atoms): 1,626 to 2,444 s each on 4 vCPUs (AMD EPYC).", "r²SCAN relaxation of the glass in the DFT code, 6 runs (117 atoms): 111 to 686 s each on 16 vCPUs (AMD EPYC, Intel Xeon).", "levels of the glass in the DFT code, once with HSE06 and twice with dielectric-dependent PBE0, 6 runs (117 atoms): 167 to 436 s each on 16 vCPUs (AMD EPYC, Intel Xeon).", "melt and quench of the insulator on the channel with PET-MAD, 10 runs (303 atoms): 709 to 1,813 s each on 16 vCPUs (AMD EPYC, Intel Xeon).", "r²SCAN relaxation of the stack in the DFT code, 10 runs (393 atoms): 286 to 1,005 s each on 16 vCPUs (AMD EPYC, Intel Xeon)."]}